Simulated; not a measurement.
{"formula": "AgBi2F11", "space_group": "Ibam", "property": "optical response and colour of a metal", "method": {"name": "r²SCAN", "program": "dft", "known_error": "In our tests on 21 metals, its reflectance near 633 nm missed the measured one by 4 percentage points in the median, but by 19 to 28 in copper, TiN and AuAl₂, and in an earlier test by 38 in VN."}, "notes": ["The spectrum is that of independent particles, without local fields or spin–orbit coupling. The free electrons' damping isn't calculated, but taken as 0.1 eV. The transitions between bands are smeared by 0.1 eV, and their lifetimes, which would smooth peaks and dips, are left out.", "A reflectance is a flat surface's at normal incidence, and the colour is that of its mirror reflection in daylight. They and ε are means over polarisations. The film is free-standing and has that mean ε, and the sunlight is AM1.5G. The sphere is far smaller than the wavelength, and a value for a range is a mean over photon energy. The dip is the lowest clear local minimum from 390 to 750 nm, and its place is only rough.", "The remaining notes are on the crystal's structure and ground state.", "r²SCAN puts Cu's and Ag's filled d levels too high, so such a compound's gap is typically 1 to 2 eV too narrow, and can close."], "caution": "Some of these results are doubtful; see the notes after them.", "structure": {"cell": {"a": 8.09, "b": 10.131, "c": 10.717}, "sites": [["Ag", "4a", 0, 0, 0.25], ["Bi", "8j", 0.1361, 0.315, 0], ["F", "4d", 0.5, 0, 0], ["F", "8j", 0.1335, 0.7106, 0], ["F", "16k", 0.0924, 0.1787, 0.1353], ["F", "16k", 0.2508, 0.4194, 0.1353]], "relaxed_in": "r²SCAN", "starting_structure": "a calculated one from the Alexandria database"}, "values": {"unscreened_plasma_energy_of_free_electrons_eV": null, "polarisation_of_plasmon_and_onset": "none, as they are those of the mean ε", "lowest_plasmon_eV": null, "interband_onset_eV": null, "reflectance_percent": {"450 nm": 23, "550 nm": 18, "633 nm": 15, "650 nm": 14}, "permittivity_at_633_nm": {"ε1": 3.1, "ε2": 2.7}, "dip_in_reflectance": {"wavelength_nm": 700, "reflectance_percent": 13}, "interband_ε2": {"0.5 eV": 4.1, "0.75 eV": 3.7, "1 eV": 4.3, "1.25 eV": 4.0, "1.5 eV": 3.1, "2 eV": 2.8, "3 eV": 1.3, "5 eV": 0.27}, "colour_CIELAB": {"L*": 49, "a*": -3, "b*": -7, "C*": 8}, "sunlight_absorbed_by_an_opaque_piece_percent": 82, "daylight_through_a_10_nm_film_percent": 70, "width_of_hyperbolic_range_eV": 0.0, "absorption_of_a_small_sphere_in_water_um2_per_um3": {"400 to 700 nm": 22, "700 to 1350 nm": 9.1}, "mean_interband_ε2_from_800_to_2500_nm": 3.8}, "ground_state": {"method": "r²SCAN", "program": "dft", "energy_above_hull_meV_per_atom": 49, "magnetic_order": "none"}, "notes_on_the_results": {"notes": ["In this method it is a semimetal, whose few free carriers depend on how the Fermi level is smeared. Their plasma energy comes out about 0.6 eV (0.6 along a, 0.6 along b and 0.7 along c), which is too rough to count as a value, and the plasmon gets none either.", "Up to 8 eV, the mean ε₂ of the transitions between bands has local peaks of 3.9 at 2.5 eV and 2.5 at 6.9 eV. It is already over 1 at 0.3 eV, the lowest energy that is looked at, so no onset is given. But it falls under 1 higher up. Counting only energies below 5 eV, it stays there longest from 3.15 eV, and that stretch ends at 5.84 eV.", "At 633 nm, depending on the polarisation, it reflects 12% along a, 17% along b and 15% along c, a contrast of 4 points by the unrounded values.", "Between 0.5 and 5 eV, a small sphere of it in water absorbs with its most prominent peak at 2.80 eV, where its cross-section for each volume is 40 μm² per μm³ and ε is −1.2 + 3.7i for the polarisation that absorbs most. The sphere's plasmon needs ε₁ near −3.5 and a small ε₂.", "From 2.64 eV to 3.13 eV, ε₁ is negative for one polarisation and positive for another, and that is the widest of several such stretches. But to count as hyperbolic it has to be larger in size than ε₂ in both, and no such range is 0.05 eV wide. Within that stretch it comes nearest at 2.92 eV, where ε is 1.1 + 1.4i along a, −1.1 + 2.1i along b and 0.41 + 1.2i along c.", "The remaining notes are on the crystal's structure and ground state.", "Spin–orbit coupling takes the ground state's density of states at the Fermi level from 0.13 to 0.17 per eV per atom."]}, "run_times": {"this_property": ["r²SCAN single point with independent-particle optics (28 atoms, 144 k-points, 72-point k-mesh for the optics, 259 bands, k·p interpolation between the k-points): 2.8 min on 16 vCPUs (Intel Xeon)."]}}